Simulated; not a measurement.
{"formula": "Nb2Ir2GaSb", "space_group": "I-42d", "property": "point defect", "of": {"defect": "N on Sb's site"}, "method": {"name": "DD-RSH-CAM supercell at one k-point, with the atoms held where r²SCAN left them after a search in PBEsol, and corrected for its size", "program": "VASP 6.6.1, with our DFT code for the band gap and the permittivities, and pydefect 0.10.1 for the correction"}, "notes": ["Charges from +2 to −2 were calculated, in a supercell of 60 atoms whose images lie 11.4 Å apart. There, at one mean-value k-point, away from Γ, VASP relaxed 19 defect structures with PBEsol, and then, with r²SCAN, the best at each charge that the defect held. A relaxation stops, often at its first step in the second functional, once it is predicted to gain under 4 meV more in the first or 8 meV in the second, and that gain is counted. One that runs out of steps may have up to 50 meV left. The size correction (after Kumagai and Oba) uses a static permittivity of 28, from our DFT code's perturbation theory with r²SCAN. That functional gives this crystal a direct gap of only 0.55 eV, so the permittivity is a rough one, from a coarse k-mesh that avoids the points of high symmetry.", "An electron that might trap itself beside it wasn't sought. Only the nearest neighbours are listed, so longer bonds may be left out.", "The remaining notes are on the crystal's structure and ground state.", "In an intermetallic compound, boride, carbide or silicide of a transition metal, the gap in r²SCAN can be too wide as well as too narrow."], "caution": "Some of these results are doubtful; see the notes after them.", "values": {"host_band_gap_eV": 0.68, "stable_charges": null, "transition_levels": [{"charges": "0/-2", "above_valence_band_eV": null, "below_conduction_band_eV": null}]}, "structure": {"cell": {"a": 6.107, "c": 12.198}, "sites": [["Nb", "8c", 0, 0, 0.2445], ["Ir", "8d", 0.2458, 0.25, 0.125], ["Ga", "4a", 0, 0, 0], ["Sb", "4b", 0, 0, 0.5]], "relaxed_in": "r²SCAN", "starting_structure": "a calculated one from the Open Quantum Materials Database"}, "ground_state": {"method": "r²SCAN", "program": "our DFT code", "energy_above_hull_meV_per_atom": 0, "magnetic_order": "none"}, "notes_on_the_results": {"notes": ["Those differ slightly, which adds to the error of any difference between the runs, and can by itself fail a check.", "VASP then ran DD-RSH-CAM on two of the defect's structures and on the perfect cell, with the atoms held. Those are the states that were stable in r²SCAN or might become so, and the hybrid hasn't tested any other charge. The valence-band top is the perfect cell's highest level, moved by r²SCAN's step from its k-point to the true top, and the gap of 0.7 eV is DD-RSH-CAM's by our DFT code. These values leave out spin–orbit coupling, which narrows the ground state's gap by 0.02 eV. DD-RSH-CAM's share of exact exchange falls from 100% at short range to 5% at long range, which is the inverse of the crystal's electronic permittivity, and is half way between at 0.3 Å. Where a band edge is made of d levels whose shell isn't full, DD-RSH-CAM's gap can be far too wide: by 1 to 3 eV in the monoxides from MnO to NiO (Liu et al., 2020, J. Phys.: Condens. Matter 32, 015502). In our tests it is 0.7 eV too wide in TiO₂, whose shell is empty, and in LiCoO₂, whose cobalt has no moment, it is 6.5 eV where HSE06 gives 4.2.", "As the Fermi level rises through the gap, the defect's charge seems to go from 0 to −2. (0/−2) isn't settled: at a charge of −1, its hole might trap itself in so polar a crystal, and no distortion that would trap it was calculated. Whatever that state's energy, the charges 0 and −2 cross 0.39 eV above the valence-band top and 0.29 eV below the conduction-band bottom. The charge of 0 may not be stable at all, since the state at a charge of −1 may lie lower. No positive state was found to be stable in the gap.", "Counting from the valence-band top, the study from r²SCAN's energies, in HSE06's gap of 1.0 eV, has (0/−2) unsettled at 0.69 eV. Not all of that study's levels are settled.", "At a charge of 0, it has 4 Ir at 2.40 to 2.87 Å and 6 Nb at 2.75 to 3.21 Å, where Sb had 4 Ir at 2.66 Å and 6 Nb at 3.05 to 3.12 Å, and lies 0.3 Å off the site. At a charge of −2, it has 4 Nb at 1.96 to 3.24 Å and 2 Ir at 2.14 to 2.18 Å, where Sb had 4 Ir at 2.66 Å and 6 Nb at 3.05 to 3.12 Å (of which 2 Nb are now 3.34 to 4.13 Å away and 2 Ir are now 3.40 to 3.50 Å away), and lies 1.1 Å off the site."], "on_the_method": {"known_error": "This sort of defect wasn't checked systematically, but donors' levels deeper than 0.1 eV were 0.4 eV from measured ones on average, and anion vacancies' 0.2 eV."}}, "run_times": {"this_property": ["Our DFT code, r²SCAN DFPT permittivity and Born charges with their ground state (12 atoms, 200 k-points, further k-points of its own for the field's response): 66 s on 16 vCPUs (AMD EPYC).", "Our DFT code, RPA@r²SCAN dielectric matrix at one q-point with its ground state (12 atoms, 4 k-points, 949 empty bands, 150 eV screening cutoff): 37 s on 16 vCPUs (Intel Xeon).", "Our DFT code, DD-RSH-CAM single point (12 atoms, 75 k-points): 1.7 min on 16 vCPUs (Intel Xeon).", "Our DFT code, DD-RSH-CAM's screened stand-in single point with band energies (12 atoms, 75 k-points, bands at 4 k-points): 3.5 min on 16 vCPUs (Intel Xeon).", "Our DFT code, r²SCAN single point (12 atoms, 36 k-points): 15 s on 4 vCPUs (Intel Xeon).", "Our DFT code, HSE06 single point with band energies (12 atoms, 75 k-points, bands at 4 k-points): 89 s on 16 vCPUs (AMD EPYC).", "Our DFT code, r²SCAN single point with band energies (12 atoms, 75 k-points, bands at 4 k-points): 15 s on 4 vCPUs (Intel Xeon).", "Our DFT code, r²SCAN DFPT permittivity and Born charges with their ground state (12 atoms, 32 k-points): 17 min on 4 vCPUs (Intel Xeon).", "Our DFT code, r²SCAN DFPT Γ-point phonons with their ground state (12 atoms, 32 k-points): 15 min on 16 vCPUs (Intel Xeon).", "pydefect, finite-size charge corrections, 18 runs: 2 s each on 4 vCPUs (AMD EPYC), summing to 36 s.", "Its runs, timed or not, include those on the perfect crystal, and the semilocal search for the defect's structures."]}}